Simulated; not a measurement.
{"formula": "MgInIO6", "space_group": "P-31c", "property": "Bader charges", "method": {"name": "r²SCAN, with Bader's analysis of the density", "program": "our DFT code", "known_error": "In our tests on over 100 crystals, our DFT code's and VASP's mean charges of an element differed by 0.01 e in the median, and by about 0.3 e at most, in perchlorates, where our DFT code's match a calculation with all the electrons."}, "notes": ["A Bader charge is not an oxidation state: in a salt it's usually smaller, and in an alloy it also counts how the atoms share the space.", "Our own script averages the atoms' charges, and gives any maximum of the density on a bond between two like atoms of a non-metal or metalloid to those atoms.", "The values leave out spin–orbit coupling.", "The remaining notes are on the crystal's structure and ground state.", "The gap in r²SCAN is typically 20 to 30% too narrow, by our tests."], "structure": {"cell": {"a": 5.265, "c": 8.868}, "sites": [["Mg", "2b", 0, 0, 0], ["In", "2c", "1/3", "2/3", 0.25], ["I", "2d", "2/3", "1/3", 0.25], ["O", "12i", 0.0392, 0.3683, 0.6303]], "relaxed_in": "r²SCAN", "starting_structure": "a calculated one from the Alexandria database"}, "values": {"mean_charges_e": {"Mg": 1.79, "In": 2.01, "I": 3.64, "O": -1.24}, "mean_basin_volumes_Å3": {"Mg": 5.2, "In": 11.5, "I": 8.3, "O": 13.6}}, "ground_state": {"method": "r²SCAN", "program": "our DFT code", "energy_above_hull_meV_per_atom": 23, "magnetic_order": "none"}, "run_times": {"this_property": ["Our DFT code, r²SCAN single point with Bader charges (18 atoms, 245 k-points): 23 s on 4 vCPUs (Intel Xeon)."]}}